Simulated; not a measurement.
{"film": "amorphous Ga–Zn oxide (Ga:Zn = 1:5)", "defect": "one added H", "method": "Plane-wave PAW DFT in VASP 6.6.1, with the potentials In_d, Ga_d_GW, Zn, O and H, at 450 eV, in a periodic amorphous cell of about 72 metal atoms, made self-consistent at the one k-point (¼, ¼, ¼). Each run begins with a rough one in PBEsol, which in a charged cell gives a BRMIX warning, as it starts from neutral atoms. Every run is a single point at a structure that r²SCAN relaxed in our DFT code, in a cell that a learned potential had quenched. A defect's structure is a minimum from a search about one site. It needn't be the lowest there, nor its charge the stable one. The cell has one defect for about 100 O, and a uniform background cancels any charge. Its O are matched to the perfect film's by the least movement, which also names any vacant site, and a distance from the defect is from the nearest of that site and its H. r²SCAN and LAK are meta-GGAs, and HSE06 is a screened hybrid. A quadrupole coupling, as NMR sees it, is C_Q = eQV_zz/h, where V_zz is the largest principal value in size of the electric field gradient at the nucleus, with the atoms at rest and no spin. η is that tensor's asymmetry, from 0 to 1, and near 1 the sign of C_Q means little. Q is 2.85783 for ²H, −25.58 for ¹⁷O, 772 for ¹¹⁵In, 107 for ⁷¹Ga and 122 for ⁶⁷Zn, in mb (Pyykkö, Mol. Phys. 116, 1328, 2018), the last good to 8%. The cores are frozen, so their polarisation is left out. The atoms described are any H, any hydroxyl's O, the nearest metal to any H on metal and, where electrons are trapped, the nearby metal or pair of metals whose spheres gain most s electrons in r²SCAN. Beside an H, those must also match the metals that hold the electrons in our DFT code. If that leaves no O or no metal, the most changed one is added, which is that within 4 Å whose 1s level the defect moves most, up or down. In, Ga and Zn count as bonded to O within 2.65, 2.35 and 2.5 Å, and to H within 2.45, 2.2 and 2.25, and H to O within 1.3.", "film's_making": "The film is modelled by 7 cubic, periodic and stoichiometric cells of 150 atoms, with no surface and no hydrogen of their own. A learned potential cooled each from a melt, at 30 K/ps from 1,900 to 700 K, at no pressure. Most compositions were cooled more slowly, but those like this one then tend to crystallise. 1 more of this film's cells was dropped for beginning to crystallise. r²SCAN relaxed the cells to zero pressure, though a cube keeps a shear stress of about 1 GPa, and aged them: it put a vacancy (neutral, and +2) or a proton at each O, or a hydride beside each metal atom, relaxed, undid that and relaxed again, and kept any form that was over 0.04 eV lower with no O–O or metal–metal bond. A wider search can still find lower ones. A sputtered or ALD film isn't made so, and its structure may differ.", "known_errors": "Against PySCF's r²SCAN with all electrons in 11 small molecules, the gradients at In, Ga and Zn were on average 10 to 12% too small with the usual potentials, and 2 to 4% with semicore ones, which free the next s and p shells. With either they were about 4% too small at O, and 3% too large at H. In four cells of amorphous InGaZnO₄, semicore potentials raised In's by 10%, Ga's by 9% and Zn's by 4%. No value here is corrected for that. In five defects' cells with the usual potentials, a cutoff of 600 eV or four k-points moved an element's in r²SCAN by under 1% on average. No larger cell was tried, and no second code has repeated a film.", "lab_check": "Against seven measured couplings of Zn, Ga and O in crystalline oxides and hydroxides, r²SCAN's median miss was 20%, which misses our bar of 15%, LAK's 20% and HSE06's 18%. r²SCAN's were 20 to 26% too small at three Ga, 43% at the one Zn, and up to 17% too large at three O. With semicore potentials, which we tried afterwards, its median miss was 18%. We found none at In or H, or in a film.", "series": "Quadrupole couplings: added H atoms in amorphous Ga–Zn oxide (Ga:Zn = 1:5)", "cell": {"name": "cell 6, site 72", "atoms_with_no_defect": "Ga12 Zn60 O78", "side_Å": 12.24, "film's_density_g/cm³": 5.27}, "charge": "−1", "hydrogen_is": "a hydroxyl", "atoms_within_4_Å_of_the_defect_or_described_below,_by_their_numbers_in_this_cell,_xyz_in_Å": "H 150: 0.00 0.00 0.00; O 89: 0.03 0.36 0.90; O 107: -0.32 0.09 -2.11; Zn 68: -1.01 -1.96 0.86; Zn 16: 1.16 1.98 0.77; Zn 17: 1.62 0.49 -1.78; Ga 11: 1.29 -0.55 2.23; O 80: 0.91 -2.13 1.35; O 72: -0.55 -2.48 -1.01; Zn 31: -2.07 1.12 -1.50; Zn 19: -2.53 1.04 1.18; O 103: 1.55 2.37 -1.05; O 142: -2.29 -0.78 1.83; O 119: 2.85 -0.70 -1.01; Ga 8: -0.24 -1.69 -2.61; O 120: 2.50 0.87 1.79; Zn 62: 2.30 -2.38 -0.01; Zn 44: -1.63 3.06 0.04; O 92: -0.06 3.19 1.65; O 102: 0.16 -0.36 3.74; Zn 24: 3.82 0.01 0.65", "about_this_form": ["A wider search in r²SCAN has since found a lower form at this site and charge.", "Its H is bonded as at charge +1, and metals nearby trap the two further electrons. Except in Ga-rich films with no In, such forms nearly always lie over their site's form at +1 in HSE06, even with the Fermi level at the conduction edge."], "nuclei": [{"nucleus": "²H of atom 150", "is": "a hydroxyl's H", "neighbours_(and_how_many_O_each_metal_has)": "nearest O at 0.970 and 2.14 Å; its O has Zn at 1.98 Å (4 O), Ga at 2.04 Å (5 O)", "C_Q_MHz": {"r²SCAN": 0.282, "LAK": 0.282, "HSE06": 0.284}, "η": {"r²SCAN": 0.04, "LAK": 0.04, "HSE06": 0.04}}, {"nucleus": "¹⁷O of atom 89", "is": "a hydroxyl's O", "neighbours_(and_how_many_O_each_metal_has)": "Zn at 1.98 Å (4 O), Ga at 2.04 Å (5 O); H at 0.970 Å", "from_the_defect_Å": 0.97, "in_the_perfect_film": "Zn at 1.95 Å (4 O), Zn at 1.96 Å (4 O), Zn at 2.01 Å (4 O), Zn at 2.07 Å (4 O)", "moved_from_there_Å": 1.92, "in_the_perfect_film_in_r²SCAN": {"C_Q_MHz": -1.68, "η": 0.69}, "C_Q_MHz": {"r²SCAN": -7.24, "LAK": -7.58, "HSE06": -7.3}, "η": {"r²SCAN": 0.2, "LAK": 0.17, "HSE06": 0.22}}, {"nucleus": "⁶⁷Zn of atom 44", "is": "a metal with a share of the trapped electrons", "neighbours": "O at 1.92, 1.99 and 2.26 Å; nearest metal Zn at 2.49 Å", "from_the_defect_Å": 3.47, "in_the_perfect_film": "O at 1.87, 1.88, 2.01 and 2.14 Å; nearest metal Zn at 2.76 Å", "moved_from_there_Å": 0.58, "s_electrons_gained_in_r²SCAN": 0.07, "in_the_perfect_film_in_r²SCAN": {"C_Q_MHz": 34.4, "η": 0.73}, "C_Q_MHz": {"r²SCAN": 31.6, "LAK": 32.4, "HSE06": 33.0}, "η": {"r²SCAN": 0.31, "LAK": 0.34, "HSE06": 0.36}}, {"nucleus": "⁶⁷Zn of atom 31", "is": "a metal with a share of the trapped electrons", "neighbours": "O at 1.95, 2.10 and 2.12 Å; nearest metal Zn at 2.51 Å", "from_the_defect_Å": 2.79, "in_the_perfect_film": "O at 1.92, 1.96, 2.00 and 2.08 Å; nearest metal Zn at 2.99 Å", "moved_from_there_Å": 0.27, "s_electrons_gained_in_r²SCAN": 0.06, "in_the_perfect_film_in_r²SCAN": {"C_Q_MHz": 22.8, "η": 0.42}, "C_Q_MHz": {"r²SCAN": 18.6, "LAK": 19.3, "HSE06": 19.7}, "η": {"r²SCAN": 0.53, "LAK": 0.44, "HSE06": 0.46}}], "other_atoms_within_4_Å": {"columns": "the atom (and its neighbours), its distance from the defect in Å, C_Q in MHz in the perfect film in r²SCAN, the same here in r²SCAN, LAK and HSE06, and η here in r²SCAN", "rows": ["O 107 (GaZn3) 2.14 2.77 2.58 2.52 2.61 0.27", "Zn 68 (4 O) 2.37 40.4 29.8 30.5 30.0 0.47", "Zn 16 (4 O) 2.42 22.4 18.8 19.4 19.2 0.44", "Zn 17 (4 O) 2.46 -22.5 -21.7 -22.0 -22.5 0.63", "Ga 11 (5 O, was 4 O) 2.63 18.4 -14.5 -14.8 -15.2 0.98", "O 80 (GaZn2) 2.68 4.34 4.17 3.97 4.29 0.03", "O 72 (Ga2Zn) 2.73 5.28 5.24 4.96 5.40 0.29", "Zn 19 (3 O, was 4 O) 2.98 16.6 -20.3 -21.3 -21.3 0.79", "O 103 (GaZn3) 3.02 5.68 4.84 4.54 5.03 0.44", "O 142 (Zn4) 3.04 -1.73 0.95 0.97 0.93 0.54", "O 119 (Zn4) 3.11 2.35 2.66 2.56 2.69 0.58", "Ga 8 (4 O) 3.12 -12.0 -12.0 -12.0 -12.5 0.85", "O 120 (GaZn3) 3.19 -2.83 2.84 2.78 2.89 0.91", "Zn 62 (4 O) 3.31 14.0 18.4 19.0 18.8 0.11", "O 92 (GaZn3) 3.60 -3.40 4.36 4.02 4.57 0.83", "O 102 (GaZn3) 3.76 -3.14 -3.03 -2.87 -3.18 0.92", "Zn 24 (4 O) 3.88 -13.2 18.4 18.9 19.0 0.74"]}, "run_times": ["r²SCAN ground state, with core levels and field gradients, in VASP, 2 runs (150 to 151 atoms): 402 to 452 s each on 16 vCPUs (AMD EPYC).", "LAK ground state, with core levels and field gradients, in VASP (151 atoms): 550 s on 16 vCPUs (AMD EPYC).", "HSE06 ground state, with core levels and field gradients, in VASP (151 atoms): 2,961 s on 16 vCPUs (AMD EPYC)."]}